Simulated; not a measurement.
{"formula": "HgCdS2", "space_group": "R3m", "property": "second-order optical susceptibility", "method": {"name": "r²SCAN perturbation theory to third order, for the electrons at low frequency with the ions held, on the structure from r²SCAN+rVV10", "program": "The DFT code, with our own scripts for the figures over directions", "known_error": "The error of these figures isn't known, since our tests against measurement counted no such run."}, "notes": ["The response has local fields but no excitons, and keeps r²SCAN's own gap, which is about 0.5 eV on its k-mesh, though a mesh can miss the band edges.", "The values leave out spin–orbit coupling."], "caution": "Some of these results are doubtful; see the notes after them.", "values": {"powder_d_pm_per_V": null, "largest_d_with_pump_and_harmonic_polarised_alike_pm_per_V": null}, "structure": {"cell": {"a": 4.156, "c": 20.303}, "sites": [["Hg", "3a", 0, 0, 0], ["Cd", "3a", 0, 0, 0.4991], ["S", "3a", 0, 0, 0.1258], ["S", "3a", 0, 0, 0.624]], "relaxed_in": "r²SCAN+rVV10", "starting_structure": "a calculated one from the Alexandria database"}, "ground_state": {"method": "r²SCAN+rVV10", "program": "dft", "energy_above_hull_meV_per_atom": 25, "magnetic_order": "none"}, "notes_on_the_results": {"notes": ["This run failed a check, so its figures are only in these notes, as calculated, and aren't given as values. In r²SCAN+rVV10 the least direct gap is only 0.49 eV, under our limit of 0.7 eV, below which a response of third order depends strongly on the gap, and may not be converged.", "d = χ⁽²⁾/2 in pm/V, with x along a and z along c: d₂₂ = −65.9, d₃₃ = +65.9, d₃₁ = −25.4, and symmetry gives the rest.", "Kurtz and Perry's root mean square over orientations, as for a powder, is 55.3 pm/V. With the pump and its harmonic polarised alike, d reaches 76.7 pm/V, at θ = 75° from z and φ = −30° from x.", "The electrons' refractive index at low frequency is 2.782 for light polarised across c and 2.708 along it. Miller's ratio, the powder's d over the cube of the mean susceptibility of 6.61, is 0.192 pm/V. The run bounds its own numerical error at 0.05 pm/V in an entry of d.", "The remaining notes are on the crystal's structure and ground state.", "In r²SCAN+rVV10, a gap as narrow as this crystal's is often half the real one, or less."]}, "run_times": {"this_property": ["r²SCAN DFPT Raman tensors and χ⁽²⁾ with their ground state (4 atoms, 6×6×6 k-mesh, 10×10×10 k-mesh for the density and further k-points of its own for the field's response): 6.8 min on 16 vCPUs (Intel Xeon)."]}}